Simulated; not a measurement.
{"formula": "RbIO2Cl2", "space_group": "Cmcm", "property": "refractive index and optical absorption", "method": {"name": "r²SCAN+rVV10 by independent particles, moved to HSE06's gap, without excitons, local fields, phonons or spin–orbit coupling", "program": "dft", "known_error": "In our tests on 54 crystals with direct gaps over 1.2 eV, it missed the refractive index measured below the gap by 3% on average, while Abbe numbers were about a quarter too high, and absorption near the edge was often only half the measured."}, "notes": ["Local fields, which are strong in a molecule or a molecular ion, would lower the index most along its bonds, and can halve the birefringence. If p, d or f levels of I form a band edge, spin–orbit coupling mixes them, which can brighten a weak or forbidden transition, though not one that parity forbids, and can shrink the spread between polarisations.", "The remaining notes are on the crystal's structure and ground state.", "The gap of a halide in r²SCAN+rVV10 is typically 25 to 35% too narrow, by our tests."], "structure": {"cell": {"a": 10.143, "b": 8.163, "c": 7.829}, "sites": [["Rb", "4a", 0, 0, 0], ["I", "4c", 0, 0.4703, 0.25], ["Cl", "8g", 0.2505, 1.0056, 0.25], ["O", "8f", 0, 0.3325, 0.073]], "relaxed_in": "r²SCAN+rVV10", "starting_structure": "a calculated one from the Open Quantum Materials Database"}, "values": {"refractive_index_at_long_wavelengths": 1.82, "electronic_permittivity": 3.32, "refractive_index_at_589_nm": 1.88, "refractive_index_at_589_nm_by_polarisation": {"along a": 2.16, "along b": 1.65, "along c": 1.79}, "birefringence_at_long_wavelengths": 0.432, "birefringence_at_589_nm": 0.511, "abbe_number": 19, "onset_of_direct_absorption_at_1_per_μm_eV": 4.52, "onset_above_band_gap_eV": 0.01, "onset_of_direct_absorption_at_10_per_μm_eV": 4.61, "direct_absorption_at_589_nm_per_μm": 0, "efficiency_of_an_ideal_solar_cell_0.5_μm_thick_by_direct_absorption_percent": 0.0}, "ground_state": {"method": "r²SCAN+rVV10", "program": "dft", "energy_above_hull_meV_per_atom": 70, "magnetic_order": "none"}, "notes_on_the_results": {"notes": ["Every transition is moved up by 0.77 eV, which makes the least direct gap 4.51 eV, as in HSE06. That is also its band gap.", "The transition across r²SCAN+rVV10's least direct gap, at Γ, is weak: its Kane energy 2|p|²/m is 0.96 eV, as a mean over polarisations (2.9 along a, 0.00 along b and 0.00 along c). The first transition at that point whose mean Kane energy is 1 eV or more lies 0.70 eV higher. But absorption is strong just above that gap, so the transition across the least direct gap doesn't describe the edge.", "Some polarisation reaches 1 per μm at 4.51 eV, and at 4.65 eV all of them do, a spread of 0.13 eV. By axis, it is first reached at 4.51 eV along a, 4.62 eV along b and 4.65 eV along c.", "Up to 12 eV, the mean ε₂, smoothed by 0.1 eV, has peaks of 6.4 at 4.9 eV, 6.6 at 6.3 eV, 2.3 at 7.3 eV and 3.6 at 10.7 eV.", "The onsets share the error of HSE06's gap. In our tests on crystals other than halides to which it gave 4 to 6 eV, HSE06 missed 14 measured band gaps by 0.4 eV on average, nearly always too narrow, and 28 edges of absorption by as much, either way."]}, "run_times": {"this_property": ["HSE06 single point with band energies (12 atoms, 3×3×3 k-mesh, bands at 8 k-points): 28 s on 16 vCPUs (Intel Xeon).", "r²SCAN+rVV10 single point with independent-particle optics (12 atoms, 60 k-points, 30-point k-mesh for the optics, 111 bands, k·p interpolation between the k-points): 97 s on 4 vCPUs (Intel Xeon).", "r²SCAN+rVV10 single point with independent-particle optics (12 atoms, 60 k-points, 1 k-point for the optics, 29 empty bands): 39 s on 4 vCPUs (Intel Xeon).", "Together these used 17 vCPU-minutes."]}}